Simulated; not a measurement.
{"formula": "YZnInTe3", "space_group": "Pnma", "property": "Bader charges", "method": {"name": "r²SCAN+rVV10, with Bader's analysis of the density", "program": "our DFT code", "known_error": "In our tests on over 100 crystals, our DFT code's and VASP's mean charges of an element differed by 0.01 e in the median, and by about 0.3 e at most, in perchlorates, where our DFT code's match a calculation with all the electrons."}, "notes": ["Sites are numbered by element in the order of the structure's list, and are given only where an element's atoms differ by 0.05 e or more.", "A Bader charge is not an oxidation state: in a salt it's usually smaller, and in an alloy it also counts how the atoms share the space.", "Our own script averages the atoms' charges, and gives any maximum of the density on a bond between two like atoms of a non-metal or metalloid to those atoms.", "The values leave out spin–orbit coupling.", "The remaining notes are on the crystal's structure and ground state.", "Without spin–orbit coupling, a narrow gap in r²SCAN+rVV10 of a compound of Sb, Te, Hg or Tl can be too wide as well as too narrow."], "structure": {"cell": {"a": 11.464, "b": 4.308, "c": 14.998}, "sites": [["Y", "4c", 0.0162, 0.25, 0.2458], ["Zn", "4c", 0.2376, 0.25, 0.7157], ["In", "4c", 0.2739, 0.25, 0.0056], ["Te", "4c", 0.0469, 0.25, 0.6156], ["Te", "4c", 0.264, 0.25, 0.3264], ["Te", "4c", 0.4202, 0.25, 0.6086]], "relaxed_in": "r²SCAN+rVV10", "starting_structure": "a calculated one from the Open Quantum Materials Database"}, "values": {"mean_charges_e": {"Y": 1.84, "Zn": 0.48, "In": 0.6, "Te": -0.97}, "charges_of_unlike_sites_e": {"Te1": -1.0, "Te2": -0.94, "Te3": -0.97}, "mean_basin_volumes_Å3": {"Y": 16.2, "Zn": 16.0, "In": 29.0, "Te": 41.3}}, "ground_state": {"method": "r²SCAN+rVV10", "program": "our DFT code", "energy_above_hull_meV_per_atom": 36, "magnetic_order": "none"}, "run_times": {"this_property": ["Our DFT code, r²SCAN+rVV10 single point with Bader charges (24 atoms, 60 k-points): 30 s on 16 vCPUs (AMD EPYC)."]}}